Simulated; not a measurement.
{"formula": "Y3Rh2Ga9", "space_group": "Immm", "property": "plasma frequency and Fermi velocity", "method": {"name": "r²SCAN", "program": "The DFT code and BoltzTraP2 26.3.1", "known_error": "In our tests on 28 metals, its plasma frequencies missed the measured ones by 13% in the median and were mostly too high, most of all in the magnets Fe and FeSn, at 1.7 and 2.6 times the measured."}, "notes": ["BoltzTraP2 interpolated the bands from 1031 irreducible k-points. The sums over the Fermi surface are at 300 K, without spin–orbit coupling. The plasma frequency is Drude's, unscreened. All electrons are taken to have one mean free path λ, which isn't calculated. Correlations that make electrons heavier are left out."], "structure": {"cell": {"a": 4.209, "b": 9.443, "c": 12.404}, "sites": [["Y", "2a", 0, 0, 0], ["Y", "4i", 0, 0, 0.3], ["Rh", "4h", 0, 0.1795, 0.5], ["Ga", "2d", 0.5, 0, 0.5], ["Ga", "8l", 0, 0.2821, 0.1334], ["Ga", "8l", 0, 0.3643, 0.3455]], "relaxed_in": "r²SCAN", "starting_structure": "a calculated one from the Alexandria database"}, "values": {"plasma_frequency_eV": 3.07, "rms_fermi_velocity_1e5_m_per_s": 4.28, "resistivity_times_mean_free_path_1e-16_ohm_m2": 26.0, "lowest_plasma_frequency_eV": 2.78, "highest_plasma_frequency_eV": 3.59, "resistivity_times_mean_free_path_along_best_axis_1e-16_ohm_m2": 21.3, "resistivity_times_mean_free_path_along_worst_axis_1e-16_ohm_m2": 31.5}, "ground_state": {"method": "r²SCAN", "program": "dft", "energy_above_hull_meV_per_atom": 28, "magnetic_order": "none"}, "notes_on_the_results": {"notes": ["The plasma frequency is 3.59 eV along a, 2.78 along c and 2.78 along b, with a root mean square of 3.07. On their own k-mesh, these sums have 0.35 states per eV and atom at the Fermi level.", "The resistivity times λ is 21.3 × 10⁻¹⁶ Ω m² along a, 27.4 along b and 31.5 along c, with a harmonic mean of 26.0."]}, "run_times": {"this_property": ["r²SCAN single point with band energies, 7 runs (14 atoms, 288 k-points): from 12 s (bands at 60 k-points) to 39 s (bands at 1,031 k-points) on 16 vCPUs (AMD EPYC), summing to 3.0 min.", "BoltzTraP2, band interpolation and Boltzmann transport, 4 runs (14 atoms, 5 bands): from 3 s (60 irreducible k-points) to 6 s (1,031 irreducible k-points) on 4 vCPUs (Intel Xeon), summing to 15 s.", "Together these used 48 vCPU-minutes."]}}